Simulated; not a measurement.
{"formula": "ZnRuSbO6", "space_group": "P4_2nm", "property": "orbital make-up of the electronic states", "method": {"name": "r²SCAN, with Löwdin's projections of the states", "program": "our DFT code", "known_error": "In our tests on 61 crystals, our DFT code and VASP agreed within 0.05 eV on a centre and 1 point on a share nine times in ten, but another choice of orbitals often changes a share by 10 to 60% of itself, and typically moves a centre by 0.1 eV, or by 0.3 for an early metal's d and 0.7 for a metal's p."}, "notes": ["Our DFT code projects the states on free atoms' orbitals, made orthogonal by Löwdin's method, and our own script averages over energy, so counts and shares are approximate.", "A shell's centre is the mean energy of the middle 80% of its filled states, over all its element's atoms, and its marks are the means around their 10% and 90% points. Its count includes its share of the bonds, so a formally empty shell has one too.", "What a shell has below the lowest energy that is counted, as in the 2s bands of N, O and F, is left out, so its count can be short.", "In our tests against measurement (in arXiv:1505.05245 and arXiv:2007.11150), r²SCAN put the d states of Zn and Cd 1.6 to 3.2 eV too high.", "Energies are from the valence-band top, and states are counted down to −12 eV, or −17 for Zn 3d and Sb 5s. A shell may have gaps between its marks, so its centre is a mean and needn't be a level. Weight in a distant band can pull a mark far out, and the centre too.", "The shares of the highest filled and the lowest empty state are means over any states that are degenerate with them. Those within 0.3 eV can differ, since a flatter band nearby can outweigh that state.", "The rest of the states lies in shells that aren't named, such as most elements' outer s, or in no orbital, as between the atoms. Most metals' empty p shells aren't projected on, so their neighbours' counts and shares take in part of that weight.", "These states are calculated without spin–orbit coupling, which would split Sb 5p.", "The remaining notes are on the crystal's structure and ground state.", "The magnetic orders were compared without spin–orbit coupling, which is strong on Ru, and can change which is lowest.", "r²SCAN can choose the wrong magnetic order, or give one to a crystal that really has none."], "caution": "The crystal's structure or ground state is in some doubt; see the notes after the results.", "structure": {"cell": {"a": 4.646, "c": 9.203}, "sites": [["Zn", "2a", 0, 0, 0], ["Ru", "2a", 0, 0, 0.3325], ["Sb", "2a", 0, 0, 0.6696], ["O", "4c", 0.1876, 0.1876, 0.4984], ["O", "4c", 0.1974, 0.1974, 0.176], ["O", "4c", 0.202, 0.202, 0.829]], "relaxed_in": "r²SCAN", "starting_structure": "a calculated one from the Alexandria database"}, "values": {"filled_shells": {"Zn 3d": {"electrons_per_atom": 9.9, "centre_eV": -4.4, "lower_mark_eV": -5.7, "upper_mark_eV": -2.1}, "Ru 4d": {"electrons_per_atom": 5.5, "centre_eV": -4.13, "lower_mark_eV": -6.8, "upper_mark_eV": -0.5}, "Sb 5s": {"electrons_per_atom": 0.7, "centre_eV": -8.65, "lower_mark_eV": -9.2, "upper_mark_eV": -4.5}, "Sb 5p": {"electrons_per_atom": 1.0, "centre_eV": -5.38, "lower_mark_eV": -7.0, "upper_mark_eV": -2.3}, "O 2p": {"electrons_per_atom": 5.0, "centre_eV": -3.24, "lower_mark_eV": -6.6, "upper_mark_eV": -0.8}}, "shares_within_0.3_eV_of_the_valence_band_top_percent": {"O 2p": 63, "Ru 4d": 30, "Zn 3d": 3, "Sb 5p": 1, "the rest": 2}, "shares_within_0.3_eV_of_the_conduction_band_bottom_percent": {"Ru 4d": 65, "O 2p": 24, "Sb 5s": 4, "Zn 3d": 1, "Sb 5p": 1, "the rest": 5}, "shares_of_the_highest_filled_state_percent": {"O 2p": 65, "Ru 4d": 31, "Zn 3d": 1, "the rest": 2}, "shares_of_the_lowest_empty_state_percent": {"Ru 4d": 62, "O 2p": 23, "Sb 5s": 8, "Zn 3d": 2, "the rest": 6}}, "ground_state": {"method": "r²SCAN", "program": "our DFT code", "energy_above_hull_meV_per_atom": 37, "magnetic_order": "antiferromagnetic"}, "notes_on_the_results": {"notes": ["The remaining notes are on the crystal's structure and ground state.", "Without a U, the gap in r²SCAN of a compound with moments on an open d shell can be several times too narrow."]}, "run_times": {"this_property": ["Our DFT code, r²SCAN single point with density of states (36 atoms, 5×5×5 k-mesh, 9×9×9 k-mesh for the density of states, spin-polarised): 3.0 min on 16 vCPUs (AMD EPYC)."]}}